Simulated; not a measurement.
{"material": "amorphous Sc₃₇Hf₃₅Zr₂₈ oxynitride with 12% N", "nominal_atomic_percent": {"Hf": 12.9, "N": 7.58, "O": 55.55, "Sc": 13.64, "Zr": 10.32}, "how_its_cells_were_made": "The learned potential PET-MAD-S 1.6 cooled 6 melts of about 100 atoms (starting temperature 4300 to 4500 K) at 94 to 300 K/ps, with its pressure corrected to DFT's, to 45% of their starting temperature, and then to 300 K in a few ps. VASP, in r²SCAN+rVV10 without spin, then relaxed each glass's atoms and volume at 0 K. Springs kept the hot anions from pairing. So fast a quench leaves more disorder than a real glass has, and the composition may really crystallise or unmix.", "cell": "Number 6 of 6. One cell's values scatter about the glass's.", "atoms_in_the_cell": {"Hf": 13, "N": 8, "O": 55, "Sc": 14, "Zr": 10}, "structure": {"method": "A learned potential's quench, last relaxed in r²SCAN+rVV10 by our DFT code.", "cubic_cell_side_angstrom": 10.769, "positions_angstrom": {"Hf": [[9.14, 3.91, 8.38], [1.24, 1.72, 8.23], [9.26, 6.26, 0.67], [6.87, 6.66, 2.65], [0.96, 6.45, 9.2], [10.08, 1.64, 10.73], [3.99, 7.26, 4.8], [4.24, 1.53, 3.37], [6.31, 5.26, 7.46], [9.43, 10.6, 6.2], [5.71, 0.84, 0.58], [7.54, 3.55, 2.49], [4.0, 6.3, 10.11]], "N": [[2.98, 0.49, 4.67], [1.14, 2.28, 0.92], [6.6, 10.28, 10.02], [9.64, 10.59, 0.9], [2.51, 5.87, 4.29], [7.48, 5.23, 1.18], [0.79, 0.27, 9.68], [7.81, 3.95, 6.66]], "O": [[5.57, 3.21, 3.56], [10.08, 6.23, 4.95], [7.28, 0.2, 1.96], [6.03, 9.6, 7.42], [2.9, 7.73, 9.1], [2.5, 2.57, 6.81], [2.89, 2.15, 9.45], [0.49, 9.51, 5.94], [3.03, 8.39, 3.23], [5.51, 7.5, 9.77], [5.2, 3.81, 6.41], [6.58, 2.58, 1.1], [8.86, 10.26, 8.16], [2.29, 5.07, 9.72], [10.45, 4.38, 6.86], [3.86, 1.93, 1.23], [5.24, 6.67, 6.32], [7.91, 1.15, 6.46], [9.34, 2.61, 1.74], [8.3, 2.58, 4.18], [0.34, 0.65, 3.86], [4.79, 10.65, 2.34], [5.25, 8.99, 4.9], [9.94, 5.57, 9.49], [8.52, 2.1, 9.34], [8.62, 10.2, 4.23], [1.43, 6.63, 7.21], [0.19, 8.36, 8.72], [4.08, 10.25, 10.67], [3.3, 7.08, 1.04], [7.46, 4.71, 9.13], [8.94, 8.12, 10.33], [0.14, 1.29, 6.6], [7.54, 6.9, 7.6], [8.83, 8.62, 6.22], [0.59, 7.21, 0.36], [4.48, 4.64, 0.72], [4.87, 4.73, 8.88], [5.43, 1.36, 7.09], [5.75, 0.78, 4.59], [1.79, 9.7, 1.18], [6.1, 8.45, 1.85], [10.38, 5.37, 2.03], [0.1, 2.96, 9.17], [7.73, 5.15, 3.86], [0.29, 3.64, 4.47], [5.05, 6.23, 3.35], [2.85, 8.65, 5.75], [7.35, 7.84, 4.23], [2.76, 2.95, 3.65], [8.68, 7.66, 2.07], [0.4, 8.26, 3.27], [5.7, 2.09, 9.54], [2.1, 4.76, 1.82], [3.34, 10.18, 7.85]], "Sc": [[4.32, 2.79, 7.97], [4.03, 8.86, 1.58], [6.75, 8.1, 6.16], [6.21, 3.99, 10.48], [6.51, 9.86, 3.53], [1.6, 6.86, 2.26], [7.79, 9.32, 0.73], [3.8, 4.66, 3.05], [4.43, 10.46, 6.07], [9.26, 0.72, 2.82], [8.92, 8.23, 8.26], [0.48, 3.64, 2.4], [1.85, 8.8, 7.46], [9.38, 8.04, 4.22]], "Zr": [[4.86, 9.23, 9.05], [2.72, 3.56, 0.28], [0.13, 9.27, 10.73], [6.51, 2.48, 5.57], [1.02, 5.51, 5.64], [9.1, 4.32, 5.15], [1.61, 9.61, 4.24], [1.53, 1.95, 5.04], [7.13, 0.77, 8.4], [2.35, 0.63, 0.28]]}}, "density": {"method": "The volume that VASP's r²SCAN+rVV10 gave after the learned potential's quench.", "known_error": "It was 4% from the measured density (root mean square) in 45 oxide glasses and dense films.", "g_per_cm3": 6.45}, "thermal_conductivity": {"method": "Calculated by the harmonic theory of Allen and Feldman, in r²SCAN+rVV10 without spin, by our plane-wave PAW DFT code. That relaxed the cell's atoms again at its volume, to 0.003 eV/Å, and found its force constants by perturbation theory, at 500 eV and Γ. They were interpolated to 4×4×4 wavevectors, with the long-ranged forces of the Born charges. A mode's diffusivity sums its couplings to the others by the heat flux, and we gave that sum's delta function a Gaussian's standard deviation of 1.2 meV, which is four spacings of the lower half of the modes. The modes have Bose–Einstein statistics, and the structure is frozen at every temperature. Anharmonicity, the long free paths of sound waves, any electrons' heat and a film's interfaces are left out.", "known_error": "It usually reads low, and it failed its check on films. For about 55 bulk oxide glasses at room temperature, it gave a median 0.8 of the measured value, and 0.65 to 1.1 for eight in ten. About a quarter of those were measured as diffusivities, which we multiplied by our own heat capacities. For 19 oxide and nitride films the median was 0.8 too, but that range was 0.5 to 1.6, and it predicted the changes between one laboratory's films no better than assuming none. In–Zn and In–Ga–Zn oxides read 0.45 to 0.75, and no oxide of Hf or Zr could be checked. Other temperatures are nearly unchecked, and the cold values can be much lower still, as Si₃N₄'s was at 100 K.", "at_300_k_w_per_m_k": 0.926, "along_x_y_and_z_at_300_k_w_per_m_k": [0.927, 0.953, 0.898], "by_temperature_w_per_m_k": {"100 K": 0.431, "150 K": 0.62, "200 K": 0.759, "250 K": 0.857, "300 K": 0.926, "400 K": 1.01, "500 K": 1.06, "600 K": 1.09}}, "dielectric_response": {"method": "Perturbation theory in r²SCAN+rVV10 by our DFT code, on a shifted 2×2×2 mesh, with the ions' part from the harmonic modes at Γ. One soft mode can dominate that part in a cell.", "known_error": "These weren't themselves checked against measurements. In 356 oxide cells both constants were a median 2% above those of a method in VASP, whose static constant erred by about 25% against measured oxides. That one was 1.6 to 1.8 times too high for five of nine films with much La or Zr, and only 0.4 to 0.6 of the four highest measured constants, those of Nb₂O₅, SrTa₂O₆, LaLuO₃ and a bismuth borate.", "electronic_dielectric_constant": 4.78, "static_dielectric_constant": 20.3, "mean_born_charges_e": {"Hf": 4.89, "N": -3.11, "O": -2.57, "Sc": 3.87, "Zr": 4.85}}, "notes_on_the_results": {"remarks": ["1 of the 6 melts showed Bragg peaks at first, and ended amorphous only when cooled again, faster."]}, "run_times": ["r²SCAN+rVV10 relaxation, perturbation theory with a field and Allen–Feldman sums in our DFT code (100 atoms): 670 s on 16 vCPUs (AMD EPYC)."]}